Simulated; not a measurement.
{"material": "amorphous SiO₂/largely crystalline HfO₂ with an oxide layer of 75% Ge and 25% Pr", "family": "dipole layers between amorphous silica and largely crystalline hafnia", "design": {"dopant": "Ge", "codopant": "Pr", "share": 25}, "added_cations_1e14_per_cm2": {"Ge": 5.44, "Pr": 1.81}, "method": "Learned potentials made this structure. NEP89 quenched the two films, and PET-MAD relaxed them, and then, with every mass set to 25 u, melted the middle of the stack at 5000 K, held it at 3200 K for 4.5 ps, cooled it to 1400 K in 9 ps and then to 100 K, and relaxed it. r²SCAN in our DFT code at 500 eV (PAW, Γ point, dipole correction) then relaxed it for up to 12 steps, towards 0.12 eV/Å. Atoms tagged 0 stayed where the potentials put them, and those tagged 2 moved as one body. The undoped stacks' and crystalline oxides' values were calculated beforehand in our DFT code, with the same PAW files. A threshold shift is the vacuum step of a blank, which is the same stack with a layer of HfO₂, less this stack's. The learned potential is poor for open 4f shells, so it melted La in place of Pr, and only the DFT relaxation tells the two apart. There Pr is trivalent, with its 4f electrons held in the core, so their levels are left out of the gap.", "check_against_measurements": "This method missed its check: for six elements, differences between mean shifts were 0.32 V off, where 0.25 was allowed and predicting no change gives 0.44. That supports a large change's direction, and not its size. The other quantities are unchecked. No measured shift was compared for Ge. No measured shift was compared for Pr.", "limits": "There is no silicon channel, gate metal or fixed charge, and the layer was put at the interface by hand. The potentials have no explicit long-range electrostatics. PET-MAD's energies favour large dipoles more than r²SCAN's do, so it probably exaggerates differences between layers. The slab's free faces can set its gap. The melt's height is fixed by an assumed volume for each oxide, which the added thickness mostly repeats.", "note": "This is one small glass. Its step scatters from glass to glass by 0.6 to 1.2 V, depending on the layer, so only the mean of many is a prediction. A state's shares are as our DFT code divides it among the atoms, and another division would give other shares.", "caution": "Some of these results are doubtful; see the notes after them.", "zero_of_the_shifts": "The blank only adds HfO₂ to HfO₂, which should shift nothing, yet its vacuum step lies 0.26 ± 0.05 V from that of the stack with no layer, for an unknown cause. So the zero of these shifts is unsure by about that much, and those from the blank were mostly more negative than the measured ones. This layer's mean shift is negative from the blank and positive from the stack with no layer, so the calculation doesn't show which way it moves a threshold.", "threshold_shift_of_all_cells_V": {"mean": -0.194, "standard_error": 0.071, "cells": 126, "mean_from_the_stack_with_no_layer": 0.079}, "r2SCAN": {"vacuum_step_hafnia_less_silica_eV": -0.614, "slab_gap_eV": 3.861, "highest_filled_state_shares": {"O": 0.93, "Si": 0.0, "Hf": 0.01, "Ge": 0.01, "Pr": 0.06}, "lowest_empty_state_shares": {"O": 0.62, "Si": 0.09, "Hf": 0.06, "Ge": 0.19, "Pr": 0.04}, "threshold_shift_V": -0.911, "largest_force_left_eV_per_angstrom": 0.473, "dopants": {"Ge": {"effective_coordination_number": 4.14, "oxygen_bond_angstrom": 1.766, "share_of_its_oxygens_on_Si": 0.32, "share_of_its_oxygens_on_Hf": 0.5}, "Pr": {"effective_coordination_number": 4.08, "oxygen_bond_angstrom": 2.354, "share_of_its_oxygens_on_Si": 0.12, "share_of_its_oxygens_on_Hf": 0.62}}, "Si_O_Si_bridges": 43, "oxygens_on_one_Si": 10, "O_O_bonds": 0}, "structure_from_the_learned_potentials": {"cell_angstrom": [10.5, 10.5, 29.0], "elements": "O Si Si O O O Si O O O O Si O Si Si O Si Si O O O Si Si O O O O O O O O O Si O O O Si Si O O O Si O O O O Si O Si O Si O O O O Si O O Si Si O O Si Si O O Si O Si O O O Hf O O Hf O O Hf O O O Hf Hf Hf O O Hf O O Hf O O Hf O O O Hf O O O O O O Hf Hf O O O O O O O O O O O Hf Hf O O O O O O Hf Hf O O Hf O O Hf Hf Hf O O O O Hf O Hf Hf Hf O O O O Ge O O O O Ge O O Ge Ge O Ge O Ge O Pr Pr O O", "tags": "11011110011110101111101110110111100101000000001100000110011111001001000012212211222112212211122211111112211121121222122111212212221122222111122111111111111111111111111", "positions_angstrom": [[1.449, 2.463, 9.567], [1.729, 8.008, 9.308], [0.545, 3.571, 8.802], [0.396, 2.458, 12.135], [0.072, 4.561, 10.007], [8.282, 2.984, 11.962], [4.56, 2.426, 11.817], [4.433, 6.752, 5.215], [5.133, 9.379, 5.711], [7.256, 0.866, 9.422], [4.854, 5.487, 9.451], [7.006, 6.896, 12.843], [8.15, 8.106, 12.697], [8.955, 9.348, 6.851], [5.337, 9.099, 11.732], [5.259, 4.156, 5.271], [9.306, 8.418, 15.77], [8.101, 9.636, 12.102], [1.471, 1.134, 15.058], [4.909, 1.484, 10.498], [7.493, 5.536, 12.063], [8.358, 6.497, 8.105], [2.415, 9.594, 11.692], [5.663, 3.594, 11.937], [3.003, 3.007, 11.651], [4.256, 7.725, 7.652], [8.663, 6.475, 9.696], [5.715, 7.556, 12.06], [6.817, 6.023, 8.028], [2.071, 0.641, 11.473], [2.289, 6.959, 13.896], [6.533, 10.054, 12.317], [5.697, 0.412, 9.471], [9.848, 2.943, 7.827], [9.446, 10.3, 8.065], [1.835, 3.232, 18.581], [4.066, 5.213, 5.649], [1.695, 2.152, 11.135], [5.896, 3.523, 7.681], [5.955, 1.586, 5.755], [10.474, 4.151, 5.538], [6.244, 3.152, 6.135], [1.408, 8.662, 7.888], [2.59, 8.597, 5.648], [10.284, 9.016, 5.926], [8.441, 7.936, 7.425], [7.15, 4.063, 11.487], [8.559, 9.475, 10.534], [6.064, 0.06, 6.369], [7.864, 3.404, 5.948], [1.165, 8.214, 6.355], [2.559, 4.74, 5.201], [1.379, 4.453, 7.704], [9.612, 1.351, 10.252], [1.192, 8.934, 12.514], [1.242, 4.994, 6.153], [0.971, 6.608, 6.184], [2.508, 6.59, 9.229], [9.394, 1.817, 11.802], [8.741, 0.216, 9.484], [5.376, 9.458, 10.138], [7.104, 4.097, 9.871], [9.262, 3.897, 6.613], [3.867, 6.323, 8.442], [2.585, 9.018, 10.198], [5.434, 0.229, 7.869], [4.122, 8.143, 6.054], [0.375, 7.666, 10.067], [6.134, 4.733, 8.742], [9.126, 5.378, 7.255], [7.634, 10.082, 6.212], [3.843, 5.244, 7.248], [3.783, 2.133, 18.231], [5.715, 7.548, 21.982], [5.714, 10.272, 21.789], [2.325, 10.082, 19.692], [9.214, 7.548, 21.981], [7.466, 5.062, 23.744], [0.521, 7.478, 18.527], [9.635, 0.865, 18.17], [9.217, 10.271, 21.789], [0.464, 2.621, 23.794], [9.214, 3.769, 23.37], [9.068, 4.934, 19.656], [6.086, 5.226, 15.822], [3.964, 5.062, 23.744], [9.212, 2.297, 21.981], [3.953, 7.496, 18.421], [3.964, 7.87, 23.796], [7.464, 2.62, 23.799], [9.272, 10.119, 19.716], [5.776, 2.698, 18.245], [8.49, 8.52, 19.07], [9.216, 9.018, 23.372], [0.465, 7.87, 23.795], [0.465, 10.313, 23.746], [6.282, 3.476, 14.973], [2.359, 4.909, 19.699], [3.884, 9.448, 12.383], [1.571, 4.968, 15.646], [7.353, 6.146, 20.05], [6.1, 0.544, 15.116], [0.467, 5.911, 20.165], [0.463, 5.063, 23.744], [2.215, 3.768, 23.37], [7.433, 7.082, 18.13], [3.448, 7.574, 16.287], [1.885, 0.882, 18.024], [7.464, 10.311, 23.746], [3.985, 6.208, 20.082], [5.302, 6.004, 17.732], [9.216, 5.022, 21.786], [4.019, 3.739, 19.578], [2.215, 10.271, 21.789], [5.715, 5.022, 21.788], [5.715, 2.297, 21.983], [3.9, 1.061, 20.095], [5.715, 3.769, 23.371], [7.464, 6.433, 22.27], [7.335, 4.861, 17.673], [2.26, 8.731, 18.178], [7.5, 3.575, 19.975], [2.215, 2.296, 21.981], [7.072, 0.22, 17.798], [3.965, 2.621, 23.797], [3.964, 1.182, 22.272], [5.859, 4.607, 19.392], [7.465, 7.87, 23.798], [2.214, 5.022, 21.787], [2.215, 9.018, 23.371], [0.582, 1.068, 20.202], [7.488, 0.793, 20.097], [0.464, 6.432, 22.269], [5.715, 9.018, 23.372], [0.463, 1.182, 22.271], [2.214, 7.548, 21.979], [3.964, 10.312, 23.747], [0.507, 8.956, 19.926], [3.995, 8.955, 19.962], [5.594, 10.194, 19.335], [8.713, 9.897, 15.389], [7.464, 1.182, 22.272], [3.964, 6.433, 22.27], [7.8, 2.212, 18.375], [9.43, 6.269, 18.211], [5.861, 8.384, 18.451], [4.42, 1.875, 13.37], [2.154, 6.234, 18.243], [10.147, 6.168, 10.551], [8.109, 2.122, 16.381], [4.338, 0.179, 17.826], [9.724, 3.241, 18.768], [0.042, 8.54, 16.836], [2.805, 6.173, 15.435], [8.04, 7.571, 16.307], [6.657, 6.424, 14.336], [5.285, 2.072, 14.955], [7.568, 0.493, 16.113], [3.898, 2.266, 16.06], [0.731, 7.406, 13.285], [10.5, 6.154, 12.263], [0.517, 1.979, 18.636], [8.958, 0.458, 12.619], [2.369, 9.95, 16.108], [2.126, 3.061, 14.496], [10.048, 7.762, 14.481], [4.202, 5.122, 15.187]]}, "structure_after_r2SCAN": {"cell_angstrom": [10.5, 10.5, 29.0], "elements": "O Si Si O O O Si O O O O Si O Si Si O Si Si O O O Si Si O O O O O O O O O Si O O O Si Si O O O Si O O O O Si O Si O Si O O O O Si O O Si Si O O Si Si O O Si O Si O O O Hf O O Hf O O Hf O O O Hf Hf Hf O O Hf O O Hf O O Hf O O O Hf O O O O O O Hf Hf O O O O O O O O O O O Hf Hf O O O O O O Hf Hf O O Hf O O Hf Hf Hf O O O O Hf O Hf Hf Hf O O O O Ge O O O O Ge O O Ge Ge O Ge O Ge O Pr Pr O O", "tags": "11011110011110101111101110110111100101000000001100000110011111001001000012212211222112212211122211111112211121121222122111212212221122222111122111111111111111111111111", "positions_angstrom": [[1.51, 2.477, 9.522], [1.755, 8.003, 9.301], [0.545, 3.571, 8.802], [0.511, 2.446, 12.088], [0.07, 4.553, 9.993], [8.378, 3.016, 11.909], [4.673, 2.41, 11.721], [4.433, 6.752, 5.215], [5.133, 9.379, 5.711], [7.309, 0.834, 9.404], [4.853, 5.483, 9.45], [7.176, 6.904, 12.845], [8.312, 8.12, 12.719], [8.955, 9.348, 6.851], [5.474, 9.086, 11.723], [5.259, 4.156, 5.271], [9.684, 8.462, 15.62], [8.239, 9.644, 12.108], [1.841, 0.972, 14.856], [4.968, 1.461, 10.415], [7.596, 5.55, 12.016], [8.358, 6.497, 8.105], [2.543, 9.571, 11.643], [5.732, 3.611, 11.841], [3.103, 2.954, 11.603], [4.256, 7.725, 7.652], [8.698, 6.492, 9.682], [5.855, 7.562, 12.109], [6.817, 6.023, 8.028], [2.144, 0.598, 11.358], [2.594, 6.702, 13.561], [6.665, 10.054, 12.268], [5.762, 0.368, 9.451], [9.848, 2.943, 7.827], [9.446, 10.3, 8.065], [2.278, 3.159, 18.315], [4.066, 5.213, 5.649], [1.78, 2.12, 11.076], [5.896, 3.523, 7.681], [5.955, 1.586, 5.755], [10.474, 4.151, 5.538], [6.244, 3.152, 6.135], [1.408, 8.662, 7.888], [2.59, 8.597, 5.648], [10.284, 9.016, 5.926], [8.441, 7.936, 7.425], [7.237, 4.082, 11.444], [8.679, 9.477, 10.538], [6.064, 0.06, 6.369], [7.864, 3.404, 5.948], [1.165, 8.214, 6.355], [2.559, 4.74, 5.201], [1.379, 4.453, 7.704], [9.666, 1.384, 10.215], [1.375, 8.866, 12.486], [1.242, 4.994, 6.153], [0.971, 6.608, 6.184], [2.487, 6.561, 9.192], [9.49, 1.849, 11.772], [8.801, 0.217, 9.493], [5.488, 9.408, 10.118], [7.159, 4.111, 9.826], [9.262, 3.897, 6.613], [3.867, 6.323, 8.442], [2.707, 8.953, 10.161], [5.434, 0.229, 7.869], [4.122, 8.143, 6.054], [0.403, 7.686, 10.068], [6.134, 4.733, 8.742], [9.126, 5.378, 7.255], [7.634, 10.082, 6.212], [3.843, 5.244, 7.248], [4.24, 2.078, 18.063], [6.131, 7.481, 21.688], [6.13, 10.205, 21.495], [2.771, 10.029, 19.428], [9.631, 7.481, 21.687], [7.883, 4.995, 23.45], [1.019, 7.419, 18.231], [10.034, 0.832, 17.918], [9.633, 10.204, 21.495], [0.88, 2.554, 23.5], [9.631, 3.702, 23.076], [9.47, 4.942, 19.363], [6.42, 5.048, 15.7], [4.38, 4.996, 23.45], [9.629, 2.23, 21.687], [4.318, 7.405, 18.123], [4.38, 7.804, 23.502], [7.88, 2.553, 23.505], [9.571, 10.017, 19.423], [6.186, 2.808, 17.887], [8.096, 8.738, 19.207], [9.632, 8.951, 23.078], [0.881, 7.803, 23.501], [0.882, 10.246, 23.452], [6.616, 3.385, 14.667], [2.774, 4.822, 19.43], [4.017, 9.476, 12.345], [1.804, 4.943, 15.456], [7.707, 6.093, 19.795], [6.493, 0.492, 14.866], [0.904, 5.803, 19.846], [0.88, 4.996, 23.45], [2.632, 3.701, 23.076], [7.692, 7.095, 17.902], [3.746, 7.514, 15.951], [2.341, 0.817, 17.778], [7.881, 10.244, 23.452], [4.38, 6.136, 19.811], [5.654, 5.852, 17.56], [9.633, 4.955, 21.492], [4.433, 3.63, 19.457], [2.632, 10.204, 21.495], [6.132, 4.955, 21.494], [6.132, 2.23, 21.689], [4.293, 0.978, 19.841], [6.132, 3.702, 23.077], [7.88, 6.366, 21.976], [7.825, 4.959, 17.338], [2.694, 8.684, 17.914], [7.932, 3.567, 19.654], [2.632, 2.23, 21.687], [7.53, 0.226, 17.484], [4.381, 2.554, 23.502], [4.381, 1.115, 21.978], [6.225, 4.561, 19.22], [7.882, 7.803, 23.504], [2.63, 4.955, 21.493], [2.631, 8.951, 23.077], [1.016, 1.008, 19.917], [7.933, 0.851, 19.804], [0.88, 6.365, 21.975], [6.132, 8.952, 23.078], [0.88, 1.115, 21.977], [2.63, 7.482, 21.685], [4.381, 10.245, 23.453], [0.8, 8.874, 19.583], [4.475, 8.855, 19.654], [6.163, 9.968, 19.03], [9.144, 9.908, 15.079], [7.88, 1.116, 21.978], [4.38, 6.366, 21.976], [8.228, 2.202, 18.093], [9.703, 6.572, 18.185], [6.072, 8.356, 17.752], [4.626, 1.79, 13.23], [2.595, 6.121, 17.934], [10.182, 6.172, 10.529], [8.537, 2.135, 16.078], [4.843, 0.167, 17.608], [10.166, 3.241, 18.46], [0.33, 8.632, 16.754], [3.111, 6.062, 15.184], [8.385, 7.721, 16.183], [6.901, 6.402, 14.338], [5.624, 1.991, 14.734], [8.006, 0.504, 15.808], [4.256, 2.116, 15.852], [1.006, 7.28, 13.183], [10.59, 6.116, 12.212], [0.939, 1.914, 18.364], [9.055, 0.501, 12.586], [3.072, 9.995, 15.904], [2.457, 2.976, 14.419], [10.415, 7.602, 14.465], [4.482, 4.95, 15.071]]}, "notes_on_the_results": {"known_limit": "Where our DFT code holds a lanthanide's 4f shell in the core, it uses pslibrary's PAW files with an added f projector. That projector was set by agreement with VASP, so a repeat in VASP isn't wholly independent. "}, "run_times": ["melt and quench of 2 cells with the learned potential PET-MAD, 64 runs (167 atoms): 2,354 to 7,652 s each on 4 vCPUs (AMD EPYC, Intel Xeon).", "r²SCAN relaxation in our DFT code, 128 runs (167 atoms): 115 to 1,089 s each on 16 vCPUs (AMD EPYC, Intel Xeon).", "HSE06 single point in our DFT code, 4 runs (167 atoms): 449 to 905 s each on 16 vCPUs (AMD EPYC, Intel Xeon)."]}